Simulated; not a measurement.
{"formula": "Rb2Ga2P2S9", "space_group": "Pmn2_1", "property": "electronic permittivity and Born charges", "method": {"name": "HSE06 perturbation theory, with the ions held, on the structure from r²SCAN+rVV10", "program": "dft", "known_error": "In our tests of HSE06 on 19 crystals without moments, the electronic permittivity was typically 2% from the measured one, and at worst 35% too low."}, "notes": ["The indices and the reflectance, at normal incidence, hold well below the gap and above the vibrations, and the polarisability is by Clausius and Mossotti's relation. A single permittivity is a mean over directions, and the single index and the reflectance follow from the mean electronic permittivity. The principal indices are listed lowest first, and the birefringence is their spread.", "Tensors have x along a and y in the plane of a and b, and a Born tensor is that of the atom at its site's listed position, with a row for each direction of the field. An element's sites are numbered in the structure's order.", "The structure's stability wasn't tested in HSE06.", "The remaining notes are on the crystal's structure and ground state.", "The gap in r²SCAN+rVV10 is typically 20 to 30% too narrow, by our tests."], "caution": "Some of these results are doubtful; see the notes after them.", "structure": {"cell": {"a": 7.06, "b": 11.841, "c": 9.64}, "sites": [["Rb", "2a", 0, 0.0988, 0], ["Rb", "2a", 0, 0.6135, 0.3413], ["Ga", "4b", 0.2422, 0.2967, 0.3019], ["P", "2a", 0, 0.0563, 0.4227], ["P", "2a", 0, 0.3125, 0.6179], ["S", "2a", 0, 0.1328, 0.6222], ["S", "2a", 0, 0.3468, 0.8176], ["S", "2a", 0, 0.3587, 0.1744], ["S", "2a", 0, 0.6486, 0.6898], ["S", "2a", 0, 0.8945, 0.468], ["S", "4b", 0.242, 0.1005, 0.3171], ["S", "4b", 0.2422, 0.3718, 0.5238]], "relaxed_in": "r²SCAN+rVV10", "starting_structure": "a measured one from the Crystallography Open Database"}, "values": {"electronic_permittivity": 3.79, "refractive_index": 1.95, "principal_refractive_indices": [1.927, 1.954, 1.961], "birefringence": 0.034, "reflectance_below_the_gap": 0.103, "electronic_polarisability_Å3_per_formula_unit": 46.4, "electronic_permittivity_tensor": [[3.85, 0, 0], [0, 3.71, 0], [0, 0, 3.82]], "born_charges_e": [{"site": "Rb1", "mean": 1.25, "tensor": [[1.24, 0, 0], [0, 1.04, 0.22], [0, 0, 1.47]]}, {"site": "Rb2", "mean": 1.4, "tensor": [[1.23, 0, 0], [0, 1.58, 0.06], [0, -0.05, 1.39]]}, {"site": "Ga", "mean": 2.2, "tensor": [[2.8, 0.32, -0.56], [-0.11, 1.81, 0.06], [0.11, -0.16, 2.0]]}, {"site": "P1", "mean": 2.25, "tensor": [[2.52, 0, 0], [0, 2.18, -0.17], [0, -0.55, 2.05]]}, {"site": "P2", "mean": 2.37, "tensor": [[2.42, 0, 0], [0, 2.08, -0.12], [0, 0.09, 2.6]]}, {"site": "S1", "mean": -0.94, "tensor": [[-0.63, 0, 0], [0, -1.1, -0.16], [0, -0.08, -1.1]]}, {"site": "S2", "mean": -1.26, "tensor": [[-0.91, 0, 0], [0, -0.97, -0.42], [0, -0.28, -1.91]]}, {"site": "S3", "mean": -1.54, "tensor": [[-2.07, 0, 0], [0, -1.14, 0.09], [0, 0.22, -1.4]]}, {"site": "S4", "mean": -1.72, "tensor": [[-2.69, 0, 0], [0, -1.06, -0.07], [0, -0.23, -1.41]]}, {"site": "S5", "mean": -1.27, "tensor": [[-1.0, 0, 0], [0, -2.07, 0.17], [0, 0.1, -0.74]]}, {"site": "S6", "mean": -1.21, "tensor": [[-1.44, -0.28, 0.37], [-0.15, -1.27, 0.19], [0.31, 0.38, -0.92]]}, {"site": "S7", "mean": -1.26, "tensor": [[-1.41, -0.26, 0.48], [-0.22, -0.8, 0.01], [0.34, -0.08, -1.55]]}]}, "ground_state": {"method": "r²SCAN+rVV10", "program": "dft", "energy_above_hull_meV_per_atom": 0, "magnetic_order": "none"}, "notes_on_the_results": {"notes": ["Those differ slightly, which adds to the error of any difference between the runs, and can by itself fail a check.", "The field's k-mesh was a little too coarse. So HSE06's response is corrected by two thirds of the change that r²SCAN shows from that mesh to a converged one, since HSE06's electronic permittivity changed by about that share in our tests. Uncorrected, the mean electronic permittivity is 3.76."]}, "run_times": {"this_property": ["HSE06 single point (30 atoms, 8 k-points): 52 s on 16 vCPUs (Intel Xeon).", "HSE06 DFPT permittivity and Born charges with their ground state (30 atoms, 8 k-points): 28 min on 32 vCPUs (Intel Xeon).", "r²SCAN DFPT permittivity and Born charges with their ground state (30 atoms, 8 k-points): 4.4 min on 16 vCPUs (Intel Xeon).", "r²SCAN DFPT permittivity and Born charges with their ground state (30 atoms, 24 k-points, further k-points of its own for the field's response): 3.9 min on 16 vCPUs (Intel Xeon).", "Together these used 17 vCPU-hours."]}}